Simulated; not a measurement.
{"material": "amorphous Zr₆₄Al₁₇Sr₁₄La₅ oxynitride with 38% N", "nominal_atomic_percent": {"Al": 6.88, "La": 2.02, "N": 22.62, "O": 36.9, "Sr": 5.67, "Zr": 25.9}, "how_its_cells_were_made": "The learned potential PET-MAD-S 1.6 cooled 6 melts of about 102 atoms (starting temperature 3800 to 4200 K) at 84 to 93 K/ps, with its pressure corrected to DFT's, to 45% of their starting temperature, and then to 300 K in a few ps. VASP, in r²SCAN+rVV10 without spin, then relaxed each glass's atoms and volume at 0 K. Springs kept the hot anions from pairing. So fast a quench leaves more disorder than a real glass has, and the composition may really crystallise or unmix.", "cell": "Number 1 of 6. One cell's values scatter about the glass's.", "atoms_in_the_cell": {"Al": 7, "La": 2, "N": 23, "O": 37, "Sr": 6, "Zr": 26}, "structure": {"method": "A learned potential's quench, last relaxed in r²SCAN+rVV10 by our DFT code.", "cubic_cell_side_angstrom": 11.22, "positions_angstrom": {"Al": [[7.77, 1.08, 5.66], [9.24, 10.76, 11.1], [5.38, 7.29, 1.64], [4.1, 2.47, 11.02], [4.14, 9.21, 8.52], [6.44, 2.56, 2.93], [0.96, 3.04, 3.29]], "La": [[10.88, 8.22, 10.3], [1.23, 8.45, 2.82]], "N": [[2.9, 4.6, 8.58], [5.05, 6.36, 3.32], [8.67, 4.21, 7.84], [10.56, 10.61, 9.83], [7.48, 3.7, 1.9], [5.84, 2.84, 7.2], [2.09, 6.54, 6.43], [7.51, 2.55, 4.5], [4.06, 7.42, 8.96], [8.61, 1.45, 7.32], [0.6, 4.37, 7.35], [4.74, 3.1, 3.55], [0.31, 10.57, 6.32], [4.59, 10.79, 3.14], [1.3, 1.18, 3.36], [4.44, 5.24, 6.17], [8.19, 3.43, 10.43], [2.79, 8.79, 4.7], [11.17, 7.83, 5.22], [7.32, 5.33, 5.29], [9.96, 4.84, 5.37], [9.75, 0.69, 1.32], [2.13, 6.1, 3.61]], "O": [[6.68, 1.16, 1.87], [8.1, 8.52, 4.96], [6.24, 5.23, 9.44], [10.33, 6.41, 8.47], [10.7, 1.94, 5.09], [6.9, 8.18, 2.41], [3.36, 9.92, 7.12], [7.41, 7.34, 7.54], [9.13, 6.27, 10.93], [7.83, 0.48, 10.56], [0.09, 3.89, 10.23], [6.67, 6.37, 0.73], [3.7, 6.52, 1.08], [4.57, 3.97, 0.64], [5.04, 8.55, 0.44], [6.43, 11.0, 5.74], [1.65, 9.01, 0.55], [2.49, 2.21, 7.11], [2.1, 3.64, 2.08], [0.12, 1.73, 7.81], [8.68, 9.09, 0.26], [1.48, 6.6, 10.45], [5.86, 9.67, 8.38], [2.76, 2.04, 9.93], [8.51, 6.18, 3.08], [5.5, 8.3, 5.42], [8.89, 0.08, 4.6], [10.54, 3.56, 2.79], [1.14, 8.29, 8.39], [3.69, 1.26, 1.01], [10.65, 7.38, 1.6], [8.94, 9.76, 7.14], [3.27, 0.72, 5.19], [3.5, 10.01, 9.95], [1.57, 3.61, 4.84], [10.72, 9.95, 3.38], [5.58, 2.14, 10.1]], "Sr": [[5.45, 10.93, 0.19], [4.34, 1.02, 8.02], [7.13, 10.41, 3.18], [0.54, 5.22, 1.08], [1.65, 0.11, 11.12], [6.76, 7.74, 9.87]], "Zr": [[1.33, 6.18, 8.4], [1.38, 3.04, 8.87], [3.66, 6.91, 4.88], [3.17, 7.94, 10.87], [6.52, 4.47, 0.13], [3.54, 1.29, 3.07], [10.14, 0.02, 7.95], [10.15, 3.15, 6.65], [10.44, 0.71, 3.26], [8.73, 5.92, 6.76], [9.94, 9.45, 5.24], [1.33, 1.11, 5.71], [5.9, 3.81, 5.46], [1.58, 8.79, 6.48], [3.71, 4.84, 2.45], [8.63, 7.31, 1.41], [4.67, 5.6, 8.26], [7.01, 9.18, 6.76], [7.34, 2.63, 8.56], [2.69, 4.13, 6.45], [9.59, 4.77, 9.66], [4.3, 10.16, 5.01], [8.22, 1.96, 0.72], [0.6, 5.87, 5.14], [8.72, 4.24, 3.72], [6.85, 7.01, 4.2]]}}, "density": {"method": "The volume that VASP's r²SCAN+rVV10 gave after the learned potential's quench.", "known_error": "It was 4% from the measured density (root mean square) in 45 oxide glasses and dense films.", "g_per_cm3": 5.03}, "thermal_conductivity": {"method": "Calculated by the harmonic theory of Allen and Feldman, in r²SCAN+rVV10 without spin, by our plane-wave PAW DFT code. That relaxed the cell's atoms again at its volume, to 0.003 eV/Å, and found its force constants by perturbation theory, at 500 eV and Γ. They were interpolated to 4×4×4 wavevectors, with the long-ranged forces of the Born charges. A mode's diffusivity sums its couplings to the others by the heat flux, and we gave that sum's delta function a Gaussian's standard deviation of 1.1 meV, which is four spacings of the lower half of the modes. The modes have Bose–Einstein statistics, and the structure is frozen at every temperature. Anharmonicity, the long free paths of sound waves, any electrons' heat and a film's interfaces are left out.", "known_error": "It usually reads low, and it failed its check on films. For about 55 bulk oxide glasses at room temperature, it gave a median 0.8 of the measured value, and 0.65 to 1.1 for eight in ten. About a quarter of those were measured as diffusivities, which we multiplied by our own heat capacities. For 19 oxide and nitride films the median was 0.8 too, but that range was 0.5 to 1.6, and it predicted the changes between one laboratory's films no better than assuming none. In–Zn and In–Ga–Zn oxides read 0.45 to 0.75, and no oxide of Hf or Zr could be checked. Other temperatures are nearly unchecked, and the cold values can be much lower still, as Si₃N₄'s was at 100 K.", "at_300_k_w_per_m_k": 0.854, "along_x_y_and_z_at_300_k_w_per_m_k": [0.866, 0.897, 0.8], "by_temperature_w_per_m_k": {"100 K": 0.425, "150 K": 0.589, "200 K": 0.708, "250 K": 0.793, "300 K": 0.854, "400 K": 0.931, "500 K": 0.974, "600 K": 1.0}}, "dielectric_response": {"method": "Perturbation theory in r²SCAN+rVV10 by our DFT code, on a shifted 2×2×2 mesh, with the ions' part from the harmonic modes at Γ. One soft mode can dominate that part in a cell.", "known_error": "These weren't themselves checked against measurements. In 356 oxide cells both constants were a median 2% above those of a method in VASP, whose static constant erred by about 25% against measured oxides. That one was 1.6 to 1.8 times too high for five of nine films with much La or Zr, and only 0.4 to 0.6 of the four highest measured constants, those of Nb₂O₅, SrTa₂O₆, LaLuO₃ and a bismuth borate.", "electronic_dielectric_constant": 5.09, "static_dielectric_constant": 21.4, "mean_born_charges_e": {"Al": 2.81, "La": 4.19, "N": -3.12, "O": -2.56, "Sr": 2.71, "Zr": 4.71}}, "run_times": ["r²SCAN+rVV10 relaxation, perturbation theory with a field and Allen–Feldman sums in our DFT code (101 atoms): 603 s on 16 vCPUs (AMD EPYC)."]}